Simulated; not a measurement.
{"material": "amorphous La₀.₆Ta₀.₄O₁.₉ on GaN", "family": "amorphous insulators on GaN and silicon carbide", "design": {"channel": "GaN", "host": "La", "guest": "Ta", "share": 0.4, "nitrogen": 0}, "what": "one periodic stack of amorphous La₀.₆Ta₀.₄O₁.₉ and GaN(0001), with two interfaces", "formula": "Ga120La20Ta14H18N120O74", "method": "Quenched from the melt with the learned potential PET-MAD, and partly relaxed in r²SCAN with the channel's inner planes held. The barriers use this stack's line-up, HSE06 edges for the channel, and dielectric-dependent PBE0 edges for the vibrating glass. The channel is two mirrored halves, whose backs are capped with hydrogen and face each other across a gap.", "check_against_measurements": {"summary": "Barriers for holes were compared with 18 photoemission values from three groups, mostly of simple oxides on GaN. A change of insulator within one group's values was 0.63 eV off, against 1.03 eV for predicting no change, but among the metal oxides alone it was hardly better than predicting no change. Barriers for electrons failed the same check (1.6 eV off, no better than no change), and oxynitrides, the interface's own dipole and the other properties are unchecked.", "properties": {"barrier for holes": {"bar": "missed, with an error in a change of 0.63 eV, where 0.5 was allowed and predicting no change gives 1.03", "least_change_taken_as_resolved": "0.65 eV"}}, "failed": {"barrier for electrons": "an error in a change of 1.63 eV, against a bar of 0.50 and 1.60 for predicting no change"}}, "known_limit": "Against 12 measured cases on GaN and SiC, ten of this method's conduction edges were within about 0.8 eV, as often high as low. MgO's was about 3 eV too low, and that of an oxide of Al and Ti 1.5 eV too high. So a change in the barrier for electrons between insulators was no better than predicting none.", "caveats": ["By our own rule, a cell is partly crystallised if its cations' strongest Bragg peak is over half a perfect crystal's. Glassy ones have 0.15 to 0.4 of it, and some lie between.", "The hybrid's gaps of these glasses can miss those of real films by about 2 eV either way. Silica's is 9.9 eV against a measured 8.9 (Afanas'ev and Stesmans, 2000), and MgO's barriers on GaN are 2.3 eV for holes and 0.1 for electrons, against a measured 1.2 and 2.8 (Supardan and colleagues, 2019)."], "against_photoemission": "This very pair wasn't compared. In the check's La₂O₃ on GaN, the barrier for holes is 0.97 eV below one group's measured value. This design may miss by another amount.", "quench_ps": 13.8, "partly_crystallised": false, "strongest_bragg_peak_of_the_cations": 0.305, "barriers_ev": {"electrons": 2.377, "holes": 0.343}, "r2scan_gap_at_one_k_point_ev": 2.15, "largest_force_left_ev_angstrom": 0.121, "structure_from_learned_potential": {"lattice_angstrom": [[9.567, 5.524, 0.0], [-9.567, 5.524, 0.0], [0.0, 0.0, 47.144]], "sites_fractional": [["Ga", 0.9987, 0.5027, 0.5943], ["Ga", 0.162, 0.8312, 0.5954], ["Ga", 0.9944, 0.9942, 0.5954], ["Ga", 0.1651, 0.332, 0.5881], ["Ga", 0.33, 0.669, 0.595], ["Ga", 0.3336, 0.1717, 0.5956], ["Ga", 0.5017, 0.4978, 0.5954], ["Ga", 0.6685, 0.8299, 0.5971], ["Ga", 0.4995, 0.0001, 0.5882], ["Ga", 0.6618, 0.3327, 0.5959], ["Ga", 0.8319, 0.6644, 0.5942], ["Ga", 0.8317, 0.1601, 0.5971], ["N", 0.1666, 0.6686, 0.5803], ["N", 0.3316, 0.0015, 0.5823], ["N", 0.1625, 0.163, 0.5813], ["N", 0.3328, 0.5018, 0.5821], ["N", 0.5015, 0.8324, 0.5821], ["N", 0.4971, 0.3321, 0.5802], ["N", 0.6649, 0.6652, 0.5815], ["N", 0.8302, 0.9969, 0.5813], ["N", 0.6691, 0.1671, 0.5823], ["N", 0.8293, 0.4955, 0.5813], ["N", 0.9984, 0.8316, 0.581], ["N", 0.9957, 0.3306, 0.5825], ["Ga", 0.1668, 0.6673, 0.5397], ["Ga", 0.3313, 0.0001, 0.5396], ["Ga", 0.1659, 0.1643, 0.5394], ["Ga", 0.3353, 0.5018, 0.5396], ["Ga", 0.5011, 0.8318, 0.5396], ["Ga", 0.4999, 0.3334, 0.5398], ["Ga", 0.6668, 0.6668, 0.5402], ["Ga", 0.8328, 0.9993, 0.5404], ["Ga", 0.669, 0.1689, 0.5398], ["Ga", 0.8324, 0.4995, 0.54], ["Ga", 0.9996, 0.8329, 0.5399], ["Ga", 0.9976, 0.3329, 0.5397], ["N", 0.0, 0.5, 0.5265], ["N", 0.1667, 0.8333, 0.5265], ["N", 0.0, 0.0, 0.5265], ["N", 0.1667, 0.3333, 0.5265], ["N", 0.3333, 0.6667, 0.5265], ["N", 0.3333, 0.1667, 0.5265], ["N", 0.5, 0.5, 0.5265], ["N", 0.6667, 0.8333, 0.5265], ["N", 0.5, 0.0, 0.5265], ["N", 0.6667, 0.3333, 0.5265], ["N", 0.8333, 0.6667, 0.5265], ["N", 0.8333, 0.1667, 0.5265], ["Ga", 0.0, 0.5, 0.485], ["Ga", 0.1667, 0.8333, 0.485], ["Ga", 0.0, 0.0, 0.485], ["Ga", 0.1667, 0.3333, 0.485], ["Ga", 0.3333, 0.6667, 0.485], ["Ga", 0.3333, 0.1667, 0.485], ["Ga", 0.5, 0.5, 0.485], ["Ga", 0.6667, 0.8333, 0.485], ["Ga", 0.5, 0.0, 0.485], ["Ga", 0.6667, 0.3333, 0.485], ["Ga", 0.8333, 0.6667, 0.485], ["Ga", 0.8333, 0.1667, 0.485], ["N", 0.1667, 0.6667, 0.4714], ["N", 0.3333, 1.0, 0.4714], ["N", 0.1667, 0.1667, 0.4714], ["N", 0.3333, 0.5, 0.4714], ["N", 0.5, 0.8333, 0.4714], ["N", 0.5, 0.3333, 0.4714], ["N", 0.6667, 0.6667, 0.4714], ["N", 0.8333, 1.0, 0.4714], ["N", 0.6667, 0.1667, 0.4714], ["N", 0.8333, 0.5, 0.4714], ["N", 0.0, 0.8333, 0.4714], ["N", 1.0, 0.3333, 0.4714], ["Ga", 0.1667, 0.6667, 0.4299], ["Ga", 0.3333, 1.0, 0.4299], ["Ga", 0.1667, 0.1667, 0.4299], ["Ga", 0.3333, 0.5, 0.4299], ["Ga", 0.5, 0.8333, 0.4299], ["Ga", 0.5, 0.3333, 0.4299], ["Ga", 0.6667, 0.6667, 0.4299], ["Ga", 0.8333, 1.0, 0.4299], ["Ga", 0.6667, 0.1667, 0.4299], ["Ga", 0.8333, 0.5, 0.4299], ["Ga", 0.0, 0.8333, 0.4299], ["Ga", 1.0, 0.3333, 0.4299], ["N", 0.0, 0.5, 0.4163], ["N", 0.1667, 0.8333, 0.4163], ["N", 0.0, 0.0, 0.4163], ["N", 0.1667, 0.3333, 0.4163], ["N", 0.3333, 0.6667, 0.4163], ["N", 0.3333, 0.1667, 0.4163], ["N", 0.5, 0.5, 0.4163], ["N", 0.6667, 0.8333, 0.4163], ["N", 0.5, 0.0, 0.4163], ["N", 0.6667, 0.3333, 0.4163], ["N", 0.8333, 0.6667, 0.4163], ["N", 0.8333, 0.1667, 0.4163], ["Ga", 0.0, 0.5, 0.3748], ["Ga", 0.1667, 0.8333, 0.3748], ["Ga", 0.0, 0.0, 0.3748], ["Ga", 0.1667, 0.3333, 0.3748], ["Ga", 0.3333, 0.6667, 0.3748], ["Ga", 0.3333, 0.1667, 0.3748], ["Ga", 0.5, 0.5, 0.3748], ["Ga", 0.6667, 0.8333, 0.3748], ["Ga", 0.5, 0.0, 0.3748], ["Ga", 0.6667, 0.3333, 0.3748], ["Ga", 0.8333, 0.6667, 0.3748], ["Ga", 0.8333, 0.1667, 0.3748], ["N", 0.1667, 0.6667, 0.3612], ["N", 0.3333, 1.0, 0.3612], ["N", 0.1667, 0.1667, 0.3612], ["N", 0.3333, 0.5, 0.3612], ["N", 0.5, 0.8333, 0.3612], ["N", 0.5, 0.3333, 0.3612], ["N", 0.6667, 0.6667, 0.3612], ["N", 0.8333, 1.0, 0.3612], ["N", 0.6667, 0.1667, 0.3612], ["N", 0.8333, 0.5, 0.3612], ["N", 0.0, 0.8333, 0.3612], ["N", 1.0, 0.3333, 0.3612], ["H", 0.3333, 1.0, 0.3396], ["H", 0.1667, 0.1667, 0.3396], ["H", 0.3333, 0.5, 0.3396], ["H", 0.5, 0.8333, 0.3396], ["H", 0.6667, 0.6667, 0.3396], ["H", 0.6667, 0.1667, 0.3396], ["H", 0.8333, 0.5, 0.3396], ["H", 0.0, 0.8333, 0.3396], ["H", 1.0, 0.3333, 0.3396], ["Ga", 0.9958, 0.4966, 0.0028], ["Ga", 0.1653, 0.8338, 0.0007], ["Ga", 0.9947, 0.9932, 0.9967], ["Ga", 0.1651, 0.3342, 0.9982], ["Ga", 0.3299, 0.6646, 0.9976], ["Ga", 0.3312, 0.1665, 0.0091], ["Ga", 0.4968, 0.4958, 0.0017], ["Ga", 0.6604, 0.8343, 0.9989], ["Ga", 0.4999, 0.0008, 0.0003], ["Ga", 0.6703, 0.3301, 0.0029], ["Ga", 0.8251, 0.6592, 0.999], ["Ga", 0.8315, 0.1644, 1.0], ["N", 0.1651, 0.6658, 0.0133], ["N", 0.3331, 0.9999, 0.0146], ["N", 0.1612, 0.1632, 0.0126], ["N", 0.3312, 0.4988, 0.0131], ["N", 0.4935, 0.8308, 0.0131], ["N", 0.5018, 0.3312, 0.0152], ["N", 0.6619, 0.6672, 0.0128], ["N", 0.8318, 0.9975, 0.0125], ["N", 0.6669, 0.1633, 0.0149], ["N", 0.8312, 0.5004, 0.0152], ["N", 0.9941, 0.8283, 0.0123], ["N", 0.9982, 0.3293, 0.0138], ["Ga", 0.1674, 0.6667, 0.0549], ["Ga", 0.3337, 0.9979, 0.0564], ["Ga", 0.1628, 0.1661, 0.0554], ["Ga", 0.3326, 0.5003, 0.0547], ["Ga", 0.4991, 0.8322, 0.0546], ["Ga", 0.5022, 0.335, 0.0568], ["Ga", 0.6668, 0.6678, 0.0547], ["Ga", 0.8331, 0.9995, 0.0544], ["Ga", 0.6672, 0.1658, 0.0558], ["Ga", 0.8337, 0.5012, 0.056], ["Ga", 0.9987, 0.8327, 0.0543], ["Ga", 0.9996, 0.3322, 0.0552], ["N", 0.0, 0.5, 0.0687], ["N", 0.1667, 0.8333, 0.0687], ["N", 0.0, 0.0, 0.0687], ["N", 0.1667, 0.3333, 0.0687], ["N", 0.3333, 0.6667, 0.0687], ["N", 0.3333, 0.1667, 0.0687], ["N", 0.5, 0.5, 0.0687], ["N", 0.6667, 0.8333, 0.0687], ["N", 0.5, 0.0, 0.0687], ["N", 0.6667, 0.3333, 0.0687], ["N", 0.8333, 0.6667, 0.0687], ["N", 0.8333, 0.1667, 0.0687], ["Ga", 0.0, 0.5, 0.1102], ["Ga", 0.1667, 0.8333, 0.1102], ["Ga", 0.0, 0.0, 0.1102], ["Ga", 0.1667, 0.3333, 0.1102], ["Ga", 0.3333, 0.6667, 0.1102], ["Ga", 0.3333, 0.1667, 0.1102], ["Ga", 0.5, 0.5, 0.1102], ["Ga", 0.6667, 0.8333, 0.1102], ["Ga", 0.5, 0.0, 0.1102], ["Ga", 0.6667, 0.3333, 0.1102], ["Ga", 0.8333, 0.6667, 0.1102], ["Ga", 0.8333, 0.1667, 0.1102], ["N", 0.1667, 0.6667, 0.1238], ["N", 0.3333, 1.0, 0.1238], ["N", 0.1667, 0.1667, 0.1238], ["N", 0.3333, 0.5, 0.1238], ["N", 0.5, 0.8333, 0.1238], ["N", 0.5, 0.3333, 0.1238], ["N", 0.6667, 0.6667, 0.1238], ["N", 0.8333, 1.0, 0.1238], ["N", 0.6667, 0.1667, 0.1238], ["N", 0.8333, 0.5, 0.1238], ["N", 0.0, 0.8333, 0.1238], ["N", 1.0, 0.3333, 0.1238], ["Ga", 0.1667, 0.6667, 0.1653], ["Ga", 0.3333, 1.0, 0.1653], ["Ga", 0.1667, 0.1667, 0.1653], ["Ga", 0.3333, 0.5, 0.1653], ["Ga", 0.5, 0.8333, 0.1653], ["Ga", 0.5, 0.3333, 0.1653], ["Ga", 0.6667, 0.6667, 0.1653], ["Ga", 0.8333, 1.0, 0.1653], ["Ga", 0.6667, 0.1667, 0.1653], ["Ga", 0.8333, 0.5, 0.1653], ["Ga", 0.0, 0.8333, 0.1653], ["Ga", 1.0, 0.3333, 0.1653], ["N", 0.0, 0.5, 0.1788], ["N", 0.1667, 0.8333, 0.1788], ["N", 0.0, 0.0, 0.1788], ["N", 0.1667, 0.3333, 0.1788], ["N", 0.3333, 0.6667, 0.1788], ["N", 0.3333, 0.1667, 0.1788], ["N", 0.5, 0.5, 0.1788], ["N", 0.6667, 0.8333, 0.1788], ["N", 0.5, 0.0, 0.1788], ["N", 0.6667, 0.3333, 0.1788], ["N", 0.8333, 0.6667, 0.1788], ["N", 0.8333, 0.1667, 0.1788], ["Ga", 0.0, 0.5, 0.2204], ["Ga", 0.1667, 0.8333, 0.2204], ["Ga", 0.0, 0.0, 0.2204], ["Ga", 0.1667, 0.3333, 0.2204], ["Ga", 0.3333, 0.6667, 0.2204], ["Ga", 0.3333, 0.1667, 0.2204], ["Ga", 0.5, 0.5, 0.2204], ["Ga", 0.6667, 0.8333, 0.2204], ["Ga", 0.5, 0.0, 0.2204], ["Ga", 0.6667, 0.3333, 0.2204], ["Ga", 0.8333, 0.6667, 0.2204], ["Ga", 0.8333, 0.1667, 0.2204], ["N", 0.1667, 0.6667, 0.2339], ["N", 0.3333, 1.0, 0.2339], ["N", 0.1667, 0.1667, 0.2339], ["N", 0.3333, 0.5, 0.2339], ["N", 0.5, 0.8333, 0.2339], ["N", 0.5, 0.3333, 0.2339], ["N", 0.6667, 0.6667, 0.2339], ["N", 0.8333, 1.0, 0.2339], ["N", 0.6667, 0.1667, 0.2339], ["N", 0.8333, 0.5, 0.2339], ["N", 0.0, 0.8333, 0.2339], ["N", 1.0, 0.3333, 0.2339], ["H", 0.3333, 1.0, 0.2556], ["H", 0.1667, 0.1667, 0.2556], ["H", 0.3333, 0.5, 0.2556], ["H", 0.5, 0.8333, 0.2556], ["H", 0.6667, 0.6667, 0.2556], ["H", 0.6667, 0.1667, 0.2556], ["H", 0.8333, 0.5, 0.2556], ["H", 0.0, 0.8333, 0.2556], ["H", 1.0, 0.3333, 0.2556], ["O", 0.649, 0.8584, 0.9598], ["O", 0.0227, 0.7799, 0.9115], ["O", 0.249, 0.5653, 0.7695], ["La", 0.4338, 0.5942, 0.6697], ["Ta", 0.8304, 0.627, 0.671], ["Ta", 0.1664, 0.6707, 0.6557], ["O", 0.1597, 0.7695, 0.7477], ["O", 0.8156, 0.5094, 0.786], ["La", 0.9851, 0.3118, 0.8484], ["La", 0.0182, 0.1672, 0.9272], ["Ta", 0.8242, 0.9872, 0.6582], ["O", 0.8368, 0.7819, 0.6865], ["O", 0.3142, 0.6506, 0.9586], ["O", 0.221, 0.7226, 0.885], ["O", 0.4938, 0.4831, 0.6336], ["O", 0.8085, 0.0888, 0.8434], ["O", 0.0025, 0.3897, 0.9134], ["O", 0.3302, 0.6905, 0.6339], ["O", 0.4331, 0.1488, 0.6787], ["Ta", 0.9306, 0.2358, 0.7718], ["La", 0.0402, 0.6982, 0.7913], ["O", 0.804, 0.396, 0.8511], ["O", 0.193, 0.5405, 0.6778], ["La", 0.6354, 0.9772, 0.8107], ["La", 0.9539, 0.6569, 0.8709], ["La", 0.1614, 0.0133, 0.6673], ["O", 0.9742, 0.0585, 0.6849], ["O", 0.9865, 0.9849, 0.9578], ["O", 0.4306, 0.0224, 0.7364], ["O", 0.1952, 0.8597, 0.9625], ["O", 0.2149, 0.1613, 0.8351], ["O", 0.9762, 0.4819, 0.9639], ["La", 0.3096, 0.0431, 0.9295], ["Ta", 0.846, 0.3463, 0.9361], ["La", 0.3524, 0.4973, 0.9296], ["O", 0.9802, 0.9812, 0.6338], ["O", 0.2945, 0.4189, 0.8805], ["O", 0.0488, 0.2691, 0.8051], ["Ta", 0.4583, 0.6474, 0.7517], ["La", 0.1331, 0.6691, 0.9353], ["O", 0.6953, 0.3387, 0.9641], ["O", 0.4861, 0.977, 0.8542], ["O", 0.4818, 0.9462, 0.9102], ["O", 0.3184, 0.1895, 0.6338], ["O", 0.3421, 0.4862, 0.8183], ["Ta", 0.4853, 0.319, 0.6591], ["O", 0.5135, 0.2647, 0.9224], ["O", 0.1672, 0.3358, 0.9599], ["O", 0.4796, 0.7073, 0.8972], ["Ta", 0.2669, 0.2332, 0.8745], ["O", 0.7773, 0.9796, 0.913], ["O", 0.1109, 0.5493, 0.8238], ["O", 0.3863, 0.6683, 0.717], ["O", 0.1529, 0.0034, 0.7188], ["O", 0.9944, 0.627, 0.6833], ["O", 0.45, 0.4807, 0.7609], ["La", 0.2547, 0.2853, 0.7883], ["O", 0.5457, 0.2028, 0.8191], ["O", 0.4853, 0.4442, 0.9635], ["O", 0.0265, 0.5338, 0.6318], ["O", 0.4915, 0.7488, 0.7865], ["Ta", 0.2487, 0.9644, 0.7458], ["O", 0.8056, 0.7456, 0.874], ["O", 0.9276, 0.8112, 0.7676], ["La", 0.8156, 0.7919, 0.9254], ["O", 0.4273, 0.7232, 0.8431], ["O", 0.6169, 0.3075, 0.6329], ["O", 0.2432, 0.2053, 0.9164], ["Ta", 0.6262, 0.4427, 0.9391], ["Ta", 0.6436, 0.0002, 0.9359], ["O", 0.3799, 0.3776, 0.6813], ["O", 0.7973, 0.4654, 0.9154], ["O", 0.2509, 0.0509, 0.78], ["O", 0.0453, 0.8186, 0.8338], ["La", 0.7107, 0.6644, 0.7856], ["O", 0.2722, 0.8238, 0.6834], ["O", 0.3109, 0.0698, 0.8797], ["O", 0.0548, 0.1616, 0.8763], ["O", 0.835, 0.6537, 0.6328], ["O", 0.6492, 0.7468, 0.7425], ["O", 0.1647, 0.8327, 0.6343], ["O", 0.4657, 0.3347, 0.8665], ["La", 0.1304, 0.5674, 0.7232], ["O", 0.6596, 0.4704, 0.6801], ["O", 0.6772, 0.8266, 0.636], ["O", 0.8188, 0.1677, 0.9595], ["La", 0.5769, 0.2044, 0.8772], ["O", 0.5182, 0.0262, 0.9619], ["Ta", 0.4107, 0.8071, 0.8779], ["La", 0.4958, 0.987, 0.6928], ["La", 0.2983, 0.9992, 0.829], ["O", 0.7182, 0.1842, 0.9139], ["O", 0.6453, 0.4979, 0.8241], ["La", 0.5338, 0.5723, 0.8588], ["O", 0.7312, 0.83, 0.818], ["O", 0.7757, 0.6196, 0.9608], ["O", 0.8289, 0.1311, 0.6358], ["O", 0.9577, 0.3765, 0.7467], ["O", 0.6903, 0.958, 0.6866], ["O", 0.7808, 0.054, 0.7652], ["O", 0.5986, 0.5534, 0.9125], ["La", 0.8951, 0.9504, 0.7318], ["La", 0.9186, 0.9525, 0.8465], ["O", 0.0579, 0.1855, 0.7546], ["Ta", 0.7161, 0.3715, 0.8151], ["Ta", 0.296, 0.6282, 0.8092], ["O", 0.8073, 0.2664, 0.8005], ["O", 0.2914, 0.8074, 0.8047]]}, "structure_after_r2scan": {"lattice_angstrom": [[9.567, 5.524, 0.0], [-9.567, 5.524, 0.0], [0.0, 0.0, 47.144]], "sites_fractional": [["Ga", 0.9998, 0.5033, 0.5953], ["Ga", 0.1631, 0.8323, 0.5954], ["Ga", 0.9944, 0.9932, 0.5959], ["Ga", 0.1659, 0.332, 0.5895], ["Ga", 0.3309, 0.6711, 0.5952], ["Ga", 0.3343, 0.1741, 0.5968], ["Ga", 0.5034, 0.4994, 0.5954], ["Ga", 0.6685, 0.8295, 0.5961], ["Ga", 0.4999, 0.0005, 0.5889], ["Ga", 0.6614, 0.3318, 0.5967], ["Ga", 0.8318, 0.6631, 0.5934], ["Ga", 0.8319, 0.1576, 0.5983], ["N", 0.167, 0.6691, 0.5803], ["N", 0.3329, 0.0039, 0.5824], ["N", 0.1626, 0.1631, 0.5816], ["N", 0.3331, 0.5025, 0.5824], ["N", 0.5018, 0.8334, 0.5814], ["N", 0.4974, 0.3327, 0.5804], ["N", 0.666, 0.6649, 0.5807], ["N", 0.8315, 0.9968, 0.5812], ["N", 0.6704, 0.1668, 0.5826], ["N", 0.8301, 0.4936, 0.5812], ["N", 0.9987, 0.8312, 0.5808], ["N", 0.996, 0.3301, 0.5831], ["Ga", 0.1666, 0.6673, 0.5399], ["Ga", 0.3316, 0.0006, 0.5401], ["Ga", 0.1659, 0.1644, 0.5399], ["Ga", 0.335, 0.5017, 0.54], ["Ga", 0.501, 0.8322, 0.5397], ["Ga", 0.4999, 0.3333, 0.5401], ["Ga", 0.6669, 0.6666, 0.54], ["Ga", 0.8331, 0.9995, 0.5406], ["Ga", 0.6693, 0.169, 0.5404], ["Ga", 0.8325, 0.499, 0.5403], ["Ga", 0.9996, 0.833, 0.54], ["Ga", 0.9976, 0.3327, 0.5404], ["N", 0.0, 0.5, 0.5265], ["N", 0.1667, 0.8333, 0.5265], ["N", 0.0, 0.0, 0.5265], ["N", 0.1667, 0.3333, 0.5265], ["N", 0.3333, 0.6667, 0.5265], ["N", 0.3333, 0.1667, 0.5265], ["N", 0.5, 0.5, 0.5265], ["N", 0.6667, 0.8333, 0.5265], ["N", 0.5, 0.0, 0.5265], ["N", 0.6667, 0.3333, 0.5265], ["N", 0.8333, 0.6667, 0.5265], ["N", 0.8333, 0.1667, 0.5265], ["Ga", 0.0, 0.5, 0.485], ["Ga", 0.1667, 0.8333, 0.485], ["Ga", 0.0, 0.0, 0.485], ["Ga", 0.1667, 0.3333, 0.485], ["Ga", 0.3333, 0.6667, 0.485], ["Ga", 0.3333, 0.1667, 0.485], ["Ga", 0.5, 0.5, 0.485], ["Ga", 0.6667, 0.8333, 0.485], ["Ga", 0.5, 0.0, 0.485], ["Ga", 0.6667, 0.3333, 0.485], ["Ga", 0.8333, 0.6667, 0.485], ["Ga", 0.8333, 0.1667, 0.485], ["N", 0.1667, 0.6667, 0.4714], ["N", 0.3333, 1.0, 0.4714], ["N", 0.1667, 0.1667, 0.4714], ["N", 0.3333, 0.5, 0.4714], ["N", 0.5, 0.8333, 0.4714], ["N", 0.5, 0.3333, 0.4714], ["N", 0.6667, 0.6667, 0.4714], ["N", 0.8333, 1.0, 0.4714], ["N", 0.6667, 0.1667, 0.4714], ["N", 0.8333, 0.5, 0.4714], ["N", 0.0, 0.8333, 0.4714], ["N", 1.0, 0.3333, 0.4714], ["Ga", 0.1667, 0.6667, 0.4299], ["Ga", 0.3333, 1.0, 0.4299], ["Ga", 0.1667, 0.1667, 0.4299], ["Ga", 0.3333, 0.5, 0.4299], ["Ga", 0.5, 0.8333, 0.4299], ["Ga", 0.5, 0.3333, 0.4299], ["Ga", 0.6667, 0.6667, 0.4299], ["Ga", 0.8333, 1.0, 0.4299], ["Ga", 0.6667, 0.1667, 0.4299], ["Ga", 0.8333, 0.5, 0.4299], ["Ga", 0.0, 0.8333, 0.4299], ["Ga", 1.0, 0.3333, 0.4299], ["N", 0.0, 0.5, 0.4163], ["N", 0.1667, 0.8333, 0.4163], ["N", 0.0, 0.0, 0.4163], ["N", 0.1667, 0.3333, 0.4163], ["N", 0.3333, 0.6667, 0.4163], ["N", 0.3333, 0.1667, 0.4163], ["N", 0.5, 0.5, 0.4163], ["N", 0.6667, 0.8333, 0.4163], ["N", 0.5, 0.0, 0.4163], ["N", 0.6667, 0.3333, 0.4163], ["N", 0.8333, 0.6667, 0.4163], ["N", 0.8333, 0.1667, 0.4163], ["Ga", 0.0, 0.5, 0.3748], ["Ga", 0.1667, 0.8333, 0.3748], ["Ga", 0.0, 0.0, 0.3748], ["Ga", 0.1667, 0.3333, 0.3748], ["Ga", 0.3333, 0.6667, 0.3748], ["Ga", 0.3333, 0.1667, 0.3748], ["Ga", 0.5, 0.5, 0.3748], ["Ga", 0.6667, 0.8333, 0.3748], ["Ga", 0.5, 0.0, 0.3748], ["Ga", 0.6667, 0.3333, 0.3748], ["Ga", 0.8333, 0.6667, 0.3748], ["Ga", 0.8333, 0.1667, 0.3748], ["N", 0.1667, 0.6667, 0.3612], ["N", 0.3333, 1.0, 0.3612], ["N", 0.1667, 0.1667, 0.3612], ["N", 0.3333, 0.5, 0.3612], ["N", 0.5, 0.8333, 0.3612], ["N", 0.5, 0.3333, 0.3612], ["N", 0.6667, 0.6667, 0.3612], ["N", 0.8333, 1.0, 0.3612], ["N", 0.6667, 0.1667, 0.3612], ["N", 0.8333, 0.5, 0.3612], ["N", 0.0, 0.8333, 0.3612], ["N", 1.0, 0.3333, 0.3612], ["H", 0.3333, 1.0, 0.3396], ["H", 0.1667, 0.1667, 0.3396], ["H", 0.3333, 0.5, 0.3396], ["H", 0.5, 0.8333, 0.3396], ["H", 0.6667, 0.6667, 0.3396], ["H", 0.6667, 0.1667, 0.3396], ["H", 0.8333, 0.5, 0.3396], ["H", 0.0, 0.8333, 0.3396], ["H", 1.0, 0.3333, 0.3396], ["Ga", 0.9995, 0.5011, 0.0024], ["Ga", 0.1698, 0.8368, 0.0004], ["Ga", 0.0023, 0.9992, 0.9957], ["Ga", 0.1684, 0.3385, 0.9978], ["Ga", 0.3343, 0.6672, 0.9978], ["Ga", 0.3358, 0.1703, 0.0082], ["Ga", 0.4993, 0.4996, 0.0015], ["Ga", 0.6643, 0.8376, 0.9983], ["Ga", 0.5037, 0.003, 0.0011], ["Ga", 0.6737, 0.3331, 0.0028], ["Ga", 0.8272, 0.6615, 0.9989], ["Ga", 0.8356, 0.169, 0.9995], ["N", 0.1691, 0.6688, 0.0135], ["N", 0.3369, 0.0035, 0.0148], ["N", 0.1659, 0.1675, 0.0126], ["N", 0.3338, 0.5012, 0.0135], ["N", 0.4978, 0.833, 0.0135], ["N", 0.5057, 0.3349, 0.0151], ["N", 0.6646, 0.6704, 0.0131], ["N", 0.8374, 0.0017, 0.0119], ["N", 0.6714, 0.1673, 0.0152], ["N", 0.8346, 0.5036, 0.0153], ["N", 0.9977, 0.832, 0.0119], ["N", 0.0016, 0.3338, 0.0137], ["Ga", 0.1678, 0.6669, 0.0547], ["Ga", 0.334, 0.9986, 0.0562], ["Ga", 0.1633, 0.1665, 0.0549], ["Ga", 0.3327, 0.5005, 0.0545], ["Ga", 0.4996, 0.8322, 0.0545], ["Ga", 0.5025, 0.3353, 0.0565], ["Ga", 0.667, 0.6683, 0.0545], ["Ga", 0.8338, 0.0001, 0.0537], ["Ga", 0.6679, 0.1665, 0.0557], ["Ga", 0.8342, 0.5016, 0.0558], ["Ga", 0.9989, 0.8332, 0.0538], ["Ga", 0.9999, 0.3328, 0.0548], ["N", 0.0, 0.5, 0.0687], ["N", 0.1667, 0.8333, 0.0687], ["N", 0.0, 0.0, 0.0687], ["N", 0.1667, 0.3333, 0.0687], ["N", 0.3333, 0.6667, 0.0687], ["N", 0.3333, 0.1667, 0.0687], ["N", 0.5, 0.5, 0.0687], ["N", 0.6667, 0.8333, 0.0687], ["N", 0.5, 0.0, 0.0687], ["N", 0.6667, 0.3333, 0.0687], ["N", 0.8333, 0.6667, 0.0687], ["N", 0.8333, 0.1667, 0.0687], ["Ga", 0.0, 0.5, 0.1102], ["Ga", 0.1667, 0.8333, 0.1102], ["Ga", 0.0, 0.0, 0.1102], ["Ga", 0.1667, 0.3333, 0.1102], ["Ga", 0.3333, 0.6667, 0.1102], ["Ga", 0.3333, 0.1667, 0.1102], ["Ga", 0.5, 0.5, 0.1102], ["Ga", 0.6667, 0.8333, 0.1102], ["Ga", 0.5, 0.0, 0.1102], ["Ga", 0.6667, 0.3333, 0.1102], ["Ga", 0.8333, 0.6667, 0.1102], ["Ga", 0.8333, 0.1667, 0.1102], ["N", 0.1667, 0.6667, 0.1238], ["N", 0.3333, 1.0, 0.1238], ["N", 0.1667, 0.1667, 0.1238], ["N", 0.3333, 0.5, 0.1238], ["N", 0.5, 0.8333, 0.1238], ["N", 0.5, 0.3333, 0.1238], ["N", 0.6667, 0.6667, 0.1238], ["N", 0.8333, 1.0, 0.1238], ["N", 0.6667, 0.1667, 0.1238], ["N", 0.8333, 0.5, 0.1238], ["N", 0.0, 0.8333, 0.1238], ["N", 1.0, 0.3333, 0.1238], ["Ga", 0.1667, 0.6667, 0.1653], ["Ga", 0.3333, 1.0, 0.1653], ["Ga", 0.1667, 0.1667, 0.1653], ["Ga", 0.3333, 0.5, 0.1653], ["Ga", 0.5, 0.8333, 0.1653], ["Ga", 0.5, 0.3333, 0.1653], ["Ga", 0.6667, 0.6667, 0.1653], ["Ga", 0.8333, 1.0, 0.1653], ["Ga", 0.6667, 0.1667, 0.1653], ["Ga", 0.8333, 0.5, 0.1653], ["Ga", 0.0, 0.8333, 0.1653], ["Ga", 1.0, 0.3333, 0.1653], ["N", 0.0, 0.5, 0.1788], ["N", 0.1667, 0.8333, 0.1788], ["N", 0.0, 0.0, 0.1788], ["N", 0.1667, 0.3333, 0.1788], ["N", 0.3333, 0.6667, 0.1788], ["N", 0.3333, 0.1667, 0.1788], ["N", 0.5, 0.5, 0.1788], ["N", 0.6667, 0.8333, 0.1788], ["N", 0.5, 0.0, 0.1788], ["N", 0.6667, 0.3333, 0.1788], ["N", 0.8333, 0.6667, 0.1788], ["N", 0.8333, 0.1667, 0.1788], ["Ga", 0.0, 0.5, 0.2204], ["Ga", 0.1667, 0.8333, 0.2204], ["Ga", 0.0, 0.0, 0.2204], ["Ga", 0.1667, 0.3333, 0.2204], ["Ga", 0.3333, 0.6667, 0.2204], ["Ga", 0.3333, 0.1667, 0.2204], ["Ga", 0.5, 0.5, 0.2204], ["Ga", 0.6667, 0.8333, 0.2204], ["Ga", 0.5, 0.0, 0.2204], ["Ga", 0.6667, 0.3333, 0.2204], ["Ga", 0.8333, 0.6667, 0.2204], ["Ga", 0.8333, 0.1667, 0.2204], ["N", 0.1667, 0.6667, 0.2339], ["N", 0.3333, 1.0, 0.2339], ["N", 0.1667, 0.1667, 0.2339], ["N", 0.3333, 0.5, 0.2339], ["N", 0.5, 0.8333, 0.2339], ["N", 0.5, 0.3333, 0.2339], ["N", 0.6667, 0.6667, 0.2339], ["N", 0.8333, 1.0, 0.2339], ["N", 0.6667, 0.1667, 0.2339], ["N", 0.8333, 0.5, 0.2339], ["N", 0.0, 0.8333, 0.2339], ["N", 1.0, 0.3333, 0.2339], ["H", 0.3333, 1.0, 0.2556], ["H", 0.1667, 0.1667, 0.2556], ["H", 0.3333, 0.5, 0.2556], ["H", 0.5, 0.8333, 0.2556], ["H", 0.6667, 0.6667, 0.2556], ["H", 0.6667, 0.1667, 0.2556], ["H", 0.8333, 0.5, 0.2556], ["H", 0.0, 0.8333, 0.2556], ["H", 1.0, 0.3333, 0.2556], ["O", 0.6616, 0.8633, 0.9596], ["O", 0.0491, 0.8063, 0.9128], ["O", 0.2765, 0.575, 0.7682], ["La", 0.4689, 0.6365, 0.6686], ["Ta", 0.83, 0.6248, 0.6694], ["Ta", 0.1743, 0.6812, 0.6563], ["O", 0.1686, 0.7752, 0.7486], ["O", 0.82, 0.5146, 0.7862], ["La", 0.0064, 0.327, 0.8484], ["La", 0.0198, 0.1818, 0.9256], ["Ta", 0.8193, 0.969, 0.6591], ["O", 0.8023, 0.7695, 0.6799], ["O", 0.3244, 0.6534, 0.959], ["O", 0.23, 0.728, 0.8846], ["O", 0.5026, 0.4928, 0.6335], ["O", 0.8316, 0.0971, 0.841], ["O", 0.0095, 0.4031, 0.9134], ["O", 0.3398, 0.706, 0.6334], ["O", 0.4219, 0.1604, 0.6798], ["Ta", 0.9522, 0.2537, 0.7735], ["La", 0.0516, 0.7017, 0.7927], ["O", 0.8289, 0.3998, 0.854], ["O", 0.2081, 0.5583, 0.6782], ["La", 0.6456, 0.9819, 0.8128], ["La", 0.957, 0.6621, 0.8717], ["La", 0.1656, 0.0138, 0.6679], ["O", 0.9644, 0.0428, 0.6865], ["O", 0.0176, 0.0029, 0.9565], ["O", 0.443, 0.0301, 0.736], ["O", 0.21, 0.8644, 0.963], ["O", 0.2352, 0.1839, 0.833], ["O", 0.9837, 0.4966, 0.9636], ["La", 0.2569, 0.033, 0.9269], ["Ta", 0.8517, 0.3579, 0.9363], ["La", 0.3561, 0.4996, 0.9275], ["O", 0.9793, 0.9738, 0.634], ["O", 0.2906, 0.4329, 0.8769], ["O", 0.0804, 0.2951, 0.8047], ["Ta", 0.4867, 0.6664, 0.7505], ["La", 0.1532, 0.678, 0.9348], ["O", 0.7008, 0.3459, 0.9643], ["O", 0.4963, 0.9934, 0.8554], ["O", 0.4882, 0.9496, 0.911], ["O", 0.3143, 0.2008, 0.6345], ["O", 0.3868, 0.5159, 0.8162], ["Ta", 0.4866, 0.332, 0.6598], ["O", 0.5064, 0.2658, 0.9244], ["O", 0.1691, 0.3427, 0.9597], ["O", 0.4909, 0.7187, 0.8967], ["Ta", 0.2782, 0.2537, 0.8722], ["O", 0.7891, 0.9889, 0.9141], ["O", 0.1369, 0.5622, 0.8224], ["O", 0.4117, 0.6877, 0.7162], ["O", 0.1603, 0.005, 0.7196], ["O", 0.006, 0.652, 0.6823], ["O", 0.4834, 0.5015, 0.7605], ["La", 0.281, 0.3075, 0.7866], ["O", 0.5638, 0.2284, 0.8206], ["O", 0.4837, 0.4482, 0.9639], ["O", 0.0371, 0.5385, 0.6323], ["O", 0.5135, 0.7706, 0.7845], ["Ta", 0.2616, 0.9708, 0.7463], ["O", 0.8238, 0.7629, 0.8767], ["O", 0.9397, 0.8239, 0.7727], ["La", 0.8217, 0.7998, 0.9262], ["O", 0.445, 0.7444, 0.8422], ["O", 0.6078, 0.2983, 0.633], ["O", 0.2519, 0.2349, 0.915], ["Ta", 0.6232, 0.4437, 0.9393], ["Ta", 0.6488, 0.0074, 0.9358], ["O", 0.4102, 0.4151, 0.683], ["O", 0.7937, 0.4692, 0.9152], ["O", 0.2675, 0.0648, 0.7795], ["O", 0.0621, 0.8239, 0.8351], ["La", 0.7179, 0.6648, 0.7881], ["O", 0.2856, 0.8412, 0.6823], ["O", 0.311, 0.0846, 0.8786], ["O", 0.0627, 0.1643, 0.8753], ["O", 0.8328, 0.6378, 0.6312], ["O", 0.6791, 0.767, 0.7431], ["O", 0.1692, 0.8401, 0.6338], ["O", 0.4784, 0.356, 0.8676], ["La", 0.1543, 0.5792, 0.7246], ["O", 0.6741, 0.458, 0.6796], ["O", 0.6709, 0.815, 0.6343], ["O", 0.8316, 0.1814, 0.9596], ["La", 0.5793, 0.218, 0.8796], ["O", 0.5362, 0.0291, 0.9637], ["Ta", 0.4203, 0.8185, 0.8778], ["La", 0.5075, 0.01, 0.6917], ["La", 0.3112, 0.0122, 0.8286], ["O", 0.7245, 0.1914, 0.9147], ["O", 0.7087, 0.5356, 0.8319], ["La", 0.5597, 0.6012, 0.8589], ["O", 0.724, 0.8165, 0.8233], ["O", 0.7768, 0.6252, 0.9613], ["O", 0.826, 0.1165, 0.6362], ["O", 0.9763, 0.3928, 0.748], ["O", 0.6693, 0.9374, 0.6834], ["O", 0.8038, 0.0684, 0.7685], ["O", 0.6011, 0.5603, 0.9133], ["La", 0.9174, 0.9663, 0.7372], ["La", 0.9344, 0.9605, 0.8451], ["O", 0.077, 0.201, 0.7549], ["Ta", 0.7409, 0.3859, 0.8177], ["Ta", 0.3219, 0.6464, 0.808], ["O", 0.8386, 0.2907, 0.8028], ["O", 0.3102, 0.8224, 0.8036]]}, "definitions": "The barrier for holes is the channel's valence edge less the insulator's, and that for electrons is the insulator's conduction edge less the channel's. By our own rule, the glass's valence edge passes over one filled level for every 20 anions, which in oxides usually puts it 0.2 to 0.7 eV under the highest, and with nitrogen can put it further. Its conduction edge passes over up to as many empty levels that are spread over fewer than ten atoms.", "run_times": ["r²SCAN and HSE06 on the channel's crystal (4 atoms): 11 s on 16 vCPUs (Intel Xeon).", "melt, quench and vibrations of the glass with PET-MAD, 6 runs (93 atoms): 707 to 1,874 s each on 4 vCPUs (AMD EPYC, Intel Xeon).", "r²SCAN relaxation of the glass in the DFT code, 6 runs (93 atoms): 169 to 746 s each on 16 vCPUs (AMD EPYC, Intel Xeon).", "levels of the glass in the DFT code, once with HSE06 and twice with dielectric-dependent PBE0, 6 runs (93 atoms): 213 to 417 s each on 16 vCPUs (AMD EPYC, Intel Xeon).", "melt and quench of the insulator on the channel with PET-MAD, 10 runs (276 atoms): 1,162 to 3,783 s each on 16 vCPUs (AMD EPYC, Intel Xeon).", "r²SCAN relaxation of the stack in the DFT code, 10 runs (366 atoms): 455 to 1,833 s each on 16 vCPUs (AMD EPYC, Intel Xeon)."]}